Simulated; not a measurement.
{"formula": "(C4H6O4)(CH4N2S)2", "space_group": "P-1", "property": "Bader charges", "method": {"name": "r²SCAN+rVV10, with Bader's analysis of the density", "program": "our DFT code", "known_error": "In our tests on over 100 crystals, our DFT code's and VASP's mean charges of an element differed by 0.01 e in the median, and by about 0.3 e at most, in perchlorates, where our DFT code's match a calculation with all the electrons."}, "notes": ["Sites are numbered by element in the order of the structure's list, and are given only where an element's atoms differ by 0.05 e or more.", "A Bader charge is not an oxidation state: in a salt it's usually smaller, and in an alloy it also counts how the atoms share the space.", "Our own script averages the atoms' charges, and gives any maximum of the density on a bond between two like atoms of a non-metal or metalloid to those atoms.", "The remaining notes are on the crystal's structure and ground state.", "In a crystal of molecules, the gap in r²SCAN+rVV10 was typically 35 to 45% narrower than by G₀W₀ in our tests."], "values": {"mean_charges_e": {"C": 1.03, "H": 0.31, "O": -1.19, "N": -1.31, "S": -0.21}, "charges_of_unlike_sites_e": {"C1": 0.38, "C2": 0.98, "C3": 1.72, "H1": 0.08, "H2": 0.49, "H3": 0.08, "H4": 0.07, "H5": 0.48, "H6": 0.48, "H7": 0.48, "O1": -1.15, "O2": -1.24}, "mean_basin_volumes_Å3": {"C": 6.9, "H": 4.4, "O": 15.5, "N": 16.4, "S": 30.8}}, "structure": {"cell": {"a": 5.942, "b": 7.294, "c": 8.393, "alpha": 99.75, "beta": 109.25, "gamma": 113.06}, "sites": [["C", "2i", 0.0252, 0.0967, 0.2968], ["C", "2i", 0.0689, 0.4108, 0.7729], ["C", "2i", 0.4175, 0.007, 0.9115], ["H", "2i", 0.0712, 0.2365, 0.3998], ["H", "2i", 0.0673, 0.7284, 0.0635], ["H", "2i", 0.0686, 0.0458, 0.6732], ["H", "2i", 0.2069, 0.1129, 0.2827], ["H", "2i", 0.2118, 0.613, 0.4613], ["H", "2i", 0.2866, 0.4024, 1.0156], ["H", "2i", 0.3434, 0.7256, 0.3219], ["O", "2i", 0.1574, 0.9176, 0.8749], ["O", "2i", 0.4816, 0.9082, 0.1777], ["N", "2i", 0.0988, 0.3592, 0.9199], ["N", "2i", 0.1824, 0.6495, 0.347], ["S", "2i", 0.3448, 0.548, 0.7364]], "relaxed_in": "r²SCAN+rVV10", "starting_structure": "a measured one from the Crystallography Open Database"}, "ground_state": {"method": "r²SCAN+rVV10", "program": "our DFT code", "energy_above_hull_meV_per_atom": 149, "magnetic_order": "none"}, "run_times": {"this_property": ["Our DFT code, r²SCAN+rVV10 single point with Bader charges (30 atoms, 168 k-points): 21 s on 16 vCPUs (AMD EPYC)."]}}